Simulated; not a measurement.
{"formula": "Li4MnFeO6", "space_group": "C2", "property": "relaxed structure and formation energy", "method": {"name": "r²SCAN+U (U = 1.7 eV on Mn and 2.5 eV on Fe)", "program": "dft", "known_error": "On oxides and halides with a U in our tests, it missed measured formation enthalpies by 0.03 eV per atom and volumes by 1% on average. Its competing phases and elements may have used any of our builds. Put on one zero, their energies agreed within 0.13 meV per atom in nine of ten, but about one magnetic run in fifty ended in another state."}, "notes": ["A learned potential took the relaxation's first steps, and DFT finished it. No distortion of lower symmetry was looked for, except any that an order of spins or orbitals brings, so the crystal may be unstable against one.", "The hull is built from a list of measured and predicted phases of these elements, in the same method. Most of those were relaxed by a learned potential and then loosely by DFT, which in a few left the potential's cell as it was.", "The energies of the metals with a U, and of O₂, F₂ and Cl₂, each have a shift that is fitted to measured formation enthalpies.", "A label such as Li1 counts that element's sites, in the structure's order.", "The formation energy is relative to bcc Li, Mn's fitted energy, Fe's fitted energy and O₂'s fitted energy.", "Its gap is called direct or indirect in the zone of the magnetic cell, which is twice as large as the crystal's primitive cell and folds its bands.", "In our tests on oxides, the gap in r²SCAN with a U missed measured ones by 0.5 eV on average, and was about as often too wide as too narrow.", "r²SCAN+U can choose the wrong magnetic order, or give one to a crystal that really has none."], "caution": "Some of these results are doubtful; see the notes after them.", "structure": {"cell": {"a": 4.91, "b": 8.67, "c": 4.98, "beta": 108.28}, "sites": [["Li", "2a", 0, 0, 0], ["Li", "2a", 0, 0.3187, 0], ["Li", "2a", 0, 0.65, 0], ["Li", "2b", 0, 0.1577, 0.5], ["Mn", "2b", 0, 0.4963, 0.5], ["Fe", "2b", 0, 0.829, 0.5], ["O", "4c", 0.2229, 0.653, 0.7288], ["O", "4c", 0.2372, 0.4822, 0.2676], ["O", "4c", 0.243, 0.8385, 0.2814]], "relaxed_in": "r²SCAN+U (U = 1.7 eV on Mn and 2.5 eV on Fe)", "before_relaxation": {"source": "a calculated one from the Open Quantum Materials Database", "space_group": "C2", "cell": {"a": 4.923, "b": 8.617, "c": 4.98, "beta": 108.87}, "sites": [["Li", "2a", 0, 0, 0], ["Li", "2a", 0, 0.3173, 0], ["Li", "2a", 0, 0.6552, 0], ["Li", "2b", 0, 0.1569, 0.5], ["Mn", "2b", 0, 0.4954, 0.5], ["Fe", "2b", 0, 0.8285, 0.5], ["O", "4c", 0.2265, 0.6543, 0.732], ["O", "4c", 0.2383, 0.4833, 0.2647], ["O", "4c", 0.2418, 0.8363, 0.278]]}}, "values": {"formation_energy_eV_per_atom": -2.019, "energy_above_hull_meV_per_atom": 10, "band_gap_eV": 0.57, "gap_is_direct": false, "least_direct_gap_eV": 0.78, "density_g_per_cm3": 3.87, "volume_Å3_per_atom": 8.39, "magnetic_order": "antiferromagnetic", "kind_of_order_is_decided_in_this_method": true, "net_moment_μB_per_formula_unit": 0.0, "dimensions_of_bonding": 3, "is_polar": true, "nearest_neighbours_Å": {"Fe–O": 1.85, "Mn–O": 1.89, "Li–O": 1.99}, "neighbours": {"Li1 and Li3": "6 O at 1.99 to 2.24 Å [LiO₆ octahedron, uneven bonds, angles 82 to 100°]", "Li2": "6 O (2 at 2.04, 2 at 2.14 and 2 at 2.17 Å) [LiO₆ octahedron, angles 81 to 96°]", "Li4": "6 O (2 at 2.03 and 4 at 2.09 Å) [LiO₆ octahedron, angles 83 to 97°]", "Mn": "6 O (4 at 1.89 and 2 at 1.95 Å) [MnO₆ octahedron, angles 83 to 94°]", "Fe": "6 O (2 at 1.85, 2 at 1.96 and 2 at 2.01 Å) [FeO₆ octahedron, angles 81 to 95°]", "O1, O2 and O3": "1 Mn at 1.89 to 1.95 Å, 4 Li at 1.99 to 2.24 Å and 1 Fe at 1.85 to 2.01 Å"}, "shortest_distances_of_other_pairs_Å": {"Li–Li": 2.76, "Li–Mn": 2.82, "Li–Fe": 2.85, "Mn–Fe": 2.85}, "lowest_mixture_of_other_formulas": [{"formula": "Li2FeO3", "space_group": "P-1", "share_of_atoms": 0.5, "formation_energy_eV_per_atom": -1.86, "structure_is_from": "the Materials Project"}, {"formula": "Li2MnO3", "space_group": "C2/m", "share_of_atoms": 0.5, "formation_energy_eV_per_atom": -2.198, "structure_is_from": "the Materials Project"}], "energy_above_that_mixture_meV_per_atom": 10}, "notes_on_the_results": {"notes": ["Through their 6 O, Li1 to Li3 each share edges with 8 Li, 2 Mn and 2 Fe, and corners with 2 Li (Li–O–Li 170 to 173°), 2 Mn and 2 Fe. Through its 6 O, Li4 shares edges with 6 Li, 3 Mn and 3 Fe, and corners with 6 Li (Li–O–Li 170 to 173°). Through its 6 O, Mn shares edges with 9 Li and 3 Fe, and corners with 6 Li. Through its 6 O, Fe shares edges with 9 Li and 3 Mn, and corners with 6 Li.", "Another structure of this formula, one built by analogy with a form of Li₄FeRhO₆, in space group P1, lies 1 meV per atom below the crystal, which counts as a tie, and has nearly the same volume.", "Occupations of the d shells' natural orbitals, out of 1 for each spin, with U = 2.5 eV on Fe and 1.7 eV on Mn: Mn, majority 1.00 × 2, 0.99, 0.49, 0.48 and minority 0.33 × 2, 0.14 × 2, 0.12; Fe, majority 1.00 × 3, 0.99, 0.71 and minority 0.37, 0.33, 0.15 × 2, 0.13.", "The electrons with a U may settle in several states, and this is the lowest that a search found in this cell."]}, "run_times": {"relaxation_and_ground_state": ["The learned potential PET-OMat, first guess at the structure, which DFT may not use (12 atoms): 12 s on 4 vCPUs (AMD EPYC).", "r²SCAN+U single point, 13 runs: from 19 s (24 atoms, 30 k-points, spin-polarised, light settings) to 42 s (12 atoms, 100 k-points, spin-polarised) on 4 vCPUs (Intel Xeon), summing to 6.2 min.", "r²SCAN+U single point, 20 runs (spin-polarised): from 9 s (24 atoms, 96 k-points, light settings) to 46 s (24 atoms, 224 k-points) on 16 vCPUs, summing to 5.8 min.", "r²SCAN+U search for the lowest filling of the orbitals, 3 runs (spin-polarised, light settings): from 21 s (24 atoms, 12 k-points) to 90 s (12 atoms, 3×3×3 k-mesh) on 4 vCPUs (Intel Xeon), summing to 3.2 min.", "r²SCAN+U relaxation, 3 runs (spin-polarised): from 18 s (12 atoms, 96 k-points, 7 steps) to 38 s (12 atoms, 192 k-points, 9 steps) on 16 vCPUs, summing to 82 s.", "r²SCAN+U single point with band energies, 3 runs (24 atoms, 224 k-points, spin-polarised): from 24 s (bands at 20 k-points) to 41 s (bands at 174 k-points) on 16 vCPUs (Intel Xeon), summing to 1.7 min.", "Together these used 3.0 vCPU-hours."]}}